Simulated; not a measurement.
{"formula": "La2Ag2GeSi", "space_group": "P-6m2", "property": "electric field gradients and quadrupole couplings", "method": {"name": "r²SCAN", "program": "dft", "known_error": "In our tests on 74 crystals, 83 quadrupole couplings of various elements lay typically 10% from the measured ones, and within 25% four times in five, though small ones can be far off."}, "notes": ["The gradients are for atoms at rest. Vzz is the tensor's principal value of largest size. A coupling is the size of eQVzz/h, for the isotope's tabulated quadrupole moment Q (Stone, IAEA, INDC(NDS)-0833, 2021). A site's number counts its element's sites in the structure's order."], "caution": "Some of these results are doubtful; see the notes after them.", "structure": {"cell": {"a": 4.507, "c": 8.166}, "sites": [["La", "2g", 0, 0, 0.2493], ["Ag", "1c", "1/3", "2/3", 0], ["Ag", "1f", "2/3", "1/3", 0.5], ["Ge", "1d", "1/3", "2/3", 0.5], ["Si", "1e", "2/3", "1/3", 0]], "relaxed_in": "r²SCAN", "starting_structure": "a calculated one from the Open Quantum Materials Database"}, "values": {"sites": {"La": {"Vzz_1e21_V_per_m2": -0.84, "asymmetry": 0.0, "Vzz_axis": "along c", "isotope": "139La", "quadrupole_coupling_size_MHz": 4.18, "highest_NQR_line_MHz": 0.896}, "Ag1": {"Vzz_1e21_V_per_m2": 19.1, "asymmetry": 0.0}, "Ag2": {"Vzz_1e21_V_per_m2": 19.0, "asymmetry": 0.0}, "Ge": {"Vzz_1e21_V_per_m2": -3.75, "asymmetry": 0.0, "isotope": "73Ge", "quadrupole_coupling_size_MHz": 17.8, "highest_NQR_line_MHz": 2.96}, "Si": {"Vzz_1e21_V_per_m2": -1.68, "asymmetry": 0.0}}}, "ground_state": {"method": "r²SCAN", "program": "dft", "energy_above_hull_meV_per_atom": 4, "magnetic_order": "none"}, "notes_on_the_results": {"notes": ["At Ag1, Ag2, Ge and Si, a coarser mesh of k-points may change the gradient by up to a quarter, or by 0.04 × 10²¹ V/m² where it is small."]}, "run_times": {"this_property": ["r²SCAN single point with electric field gradients, 2 runs (6 atoms): 34 s (1,568 k-points) and 52 s (3,240 k-points) on 4 vCPUs (AMD EPYC)."]}}